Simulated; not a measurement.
{"formula": "Li2EuGeSeS3", "space_group": "Cm", "property": "electric field gradients and quadrupole couplings", "method": {"name": "r²SCAN", "program": "dft", "known_error": "In our tests on 74 crystals, none a known magnet or with a U, 83 quadrupole couplings lay typically 10% from the measured ones, but small ones can be far off, and in four salts with nearly degenerate d orbitals Fe's Mössbauer splittings were mostly 1.6 to 3 times too large."}, "notes": ["The gradients are for atoms at rest. Vzz is the tensor's principal value of largest size. A coupling is the size of eQVzz/h, for the isotope's tabulated quadrupole moment Q (Stone, IAEA, INDC(NDS)-0833, 2021). A site's number counts its element's sites in the structure's order.", "Spin–orbit coupling is left out, which can move the gradients at and beside Eu. In our tests it moved some heavy elements' by next to nothing, and Bi's in Bi₂Se₃ by over half.", "We haven't compared a gradient at Eu with measurement, so the known error doesn't cover it.", "The gradients are those of the magnetic state, whose order, uneven filling of the orbitals or slight distortion can give a site a gradient or an asymmetry that the structure's symmetry forbids. Where it makes a site's atoms differ, the largest is given. An NQR line leaves out the hyperfine field of that order, which would split it.", "The remaining notes are on the crystal's structure and ground state.", "r²SCAN can make the volume of a compound of divalent Eu 5% too small.", "r²SCAN puts europium's filled 4f states too high, so the real gap may be much wider than r²SCAN's.", "r²SCAN can choose the wrong magnetic order, or give one to a crystal that really has none."], "caution": "The crystal's structure or ground state is in some doubt; see the notes after the results.", "structure": {"cell": {"a": 7.789, "b": 9.256, "c": 6.094, "beta": 129.03}, "sites": [["Li", "4b", 0, 0.2418, 0], ["Eu", "2a", 0.4911, 0, 0.5083], ["Ge", "2a", 0.9741, 0, 0.4863], ["Se", "2a", 0.3461, 0, 0.8979], ["S", "2a", 0.9471, 0, 0.1012], ["S", "4b", 0.3159, 0.303, 0.4947]], "relaxed_in": "r²SCAN", "starting_structure": "a calculated one from the Open Quantum Materials Database"}, "values": {"sites": {"Li": {"Vzz_1e21_V_per_m2": 0.185, "asymmetry": 0.16, "Vzz_axis": "along a", "isotope": "7Li", "quadrupole_coupling_size_MHz": 0.179, "highest_NQR_line_MHz": 0.09}, "Eu": {"Vzz_1e21_V_per_m2": -2.17, "asymmetry": 0.54, "isotope": "151Eu", "quadrupole_coupling_size_MHz": 47.4, "highest_NQR_line_MHz": 13.5}, "Ge": {"Vzz_1e21_V_per_m2": 1.18, "asymmetry": 0.62, "isotope": "73Ge", "quadrupole_coupling_size_MHz": 5.57, "highest_NQR_line_MHz": 0.899}, "Se": {"Vzz_1e21_V_per_m2": 31.8, "asymmetry": 0.16}, "S1": {"Vzz_1e21_V_per_m2": 13.9, "asymmetry": 0.19, "isotope": "33S", "quadrupole_coupling_size_MHz": 23.3, "highest_NQR_line_MHz": 11.7}, "S2": {"Vzz_1e21_V_per_m2": 13.8, "asymmetry": 0.15, "isotope": "33S", "quadrupole_coupling_size_MHz": 23.2, "highest_NQR_line_MHz": 11.6}}}, "ground_state": {"method": "r²SCAN", "program": "dft", "energy_above_hull_meV_per_atom": 4, "magnetic_order": "antiferromagnetic", "kind_of_order_is_decided_in_this_method": false}, "notes_on_the_results": {"notes": ["The remaining notes are on the crystal's structure and ground state.", "The magnetic order is undecided, since the lowest states are too close to rank with confidence."]}, "run_times": {"this_property": ["r²SCAN single point with electric field gradients (16 atoms, 108 k-points, spin-polarised): 34 s on 16 vCPUs (Intel Xeon)."]}}